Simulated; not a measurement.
{"formula": "C12H16N2O2S", "space_group": "P-1", "property": "relaxed structure and formation energy", "method": {"name": "r²SCAN+rVV10", "program": "dft", "known_error": "On molecular and organic crystals with hydrogen in our tests, none with a Hubbard U, it put 14 formation energies 0.1 eV per atom below their measured enthalpies, and made volumes 5% too small, on average. Its competing phases and elements may have used any of our builds. Put on one zero, their energies agreed within 0.13 meV per atom in nine of ten, but about one magnetic run in fifty ended in another state."}, "notes": ["The hull is built from a list of measured and predicted phases of these elements, in the same method. Most of those were relaxed by a learned potential and then loosely by DFT, which in a few left the potential's cell as it was.", "The formation energy leaves out zero-point energy, which matters with so much hydrogen, and in our tests those of compounds rich in N–H bonds lay 0.06 to 0.19 eV per atom below their measured enthalpies.", "The cohesive energy is relative to free atoms, and not to free molecules.", "An organic compound can lie far above the hull and still keep, since its bonds change only over high barriers.", "The groups are judged by their atoms' distances, and leave out bonds to metals.", "A label such as C1 counts that element's sites, in the structure's order.", "The formation energy is relative to graphite, H₂ molecules, O₂ molecules, N₂ molecules and orthorhombic S₈.", "Our list of phases has no other structure of this formula, so none was compared.", "In a crystal of molecules, the gap in r²SCAN+rVV10 was typically 35 to 45% narrower than by G₀W₀ in our tests."], "values": {"formation_energy_eV_per_atom": -0.147, "energy_above_hull_meV_per_atom": 211, "cohesive_energy_eV_per_atom": 4.64, "band_gap_eV": 3.87, "gap_is_direct": false, "least_direct_gap_eV": 3.92, "density_g_per_cm3": 1.42, "volume_Å3_per_atom": 8.91, "magnetic_order": "none", "covalent_groups_of_non_metals_per_formula_unit": {"C12H16N2O2S": 1}, "dimensions_of_bonding": 0, "is_polar": false, "nearest_neighbours_Å": {"H–N": 1.03, "C–H": 1.08, "C–N": 1.28, "C–C": 1.39, "O–S": 1.43}, "neighbours": {"C1": "3 C (2 at 1.40 and 1 at 1.50 Å)", "C2, C4, C6 and C8": "1 H at 1.08 to 1.09 Å and 2 C at 1.39 to 1.40 Å (C–C–C 119 to 121°)", "C3": "3 H at 1.09 Å and 1 C at 1.50 Å", "C5": "2 C at 1.39 Å (121° apart) and 1 S at 1.75 Å", "C7, C9, C11 and C12": "2 H at 1.09 to 1.10 Å (106 to 108° apart) and 2 C at 1.50 to 1.54 Å (C–C–C 104 to 105°)", "C10": "1 N at 1.28 Å and 2 C at 1.50 and 1.51 Å", "H1, H2, H3, H4, H6, H7, H8, H9, H10, H11, H12, H13, H14, H15 and H16": "1 C at 1.08 to 1.10 Å", "H5": "1 N at 1.03 Å, facing 1 O at 1.97 Å (N–H···O 166°)", "O1 and O2": "1 S at 1.43 to 1.45 Å", "N1": "1 H at 1.03 Å, 1 N at 1.39 Å and 1 S at 1.66 Å (N–N–S 113°)", "N2": "1 C at 1.28 Å and 1 N at 1.39 Å (C–N–N 116°)", "S": "2 O at 1.43 and 1.45 Å (120° apart), 1 N at 1.66 Å and 1 C at 1.75 Å"}, "lowest_mixture_of_other_formulas": [{"formula": "(NH4)2S", "space_group": "Fm-3m", "share_of_atoms": 0.333, "formation_energy_eV_per_atom": -0.377, "structure_is_from": "OQMD"}, {"formula": "C", "share_of_atoms": 0.333}, {"formula": "H2O", "space_group": "R-3", "share_of_atoms": 0.182, "formation_energy_eV_per_atom": -1.067, "structure_is_from": "the Materials Project"}, {"formula": "CH4", "space_group": "I-43m", "share_of_atoms": 0.151, "formation_energy_eV_per_atom": -0.258, "structure_is_from": "the Materials Project"}], "energy_above_that_mixture_meV_per_atom": 211}, "structure": {"cell": {"a": 8.159, "b": 8.21, "c": 10.274, "alpha": 99.83, "beta": 107.41, "gamma": 109.88}, "sites": [["C", "2i", 0.029, 0.2173, 0.478], ["C", "2i", 0.0581, 0.402, 0.7016], ["C", "2i", 0.1208, 0.1641, 0.3821], ["C", "2i", 0.14, 0.3472, 0.6123], ["C", "2i", 0.138, 0.6734, 0.3443], ["C", "2i", 0.1674, 0.8575, 0.5648], ["C", "2i", 0.2298, 0.9917, 0.9687], ["C", "2i", 0.252, 0.8037, 0.4773], ["C", "2i", 0.2656, 0.1784, 0.9446], ["C", "2i", 0.3438, 0.0351, 0.1257], ["C", "2i", 0.4553, 0.2366, 0.193], ["C", "2i", 0.4556, 0.3088, 0.0655], ["H", "2i", 0.049, 0.0191, 0.3239], ["H", "2i", 0.0803, 0.9055, 0.9383], ["H", "2i", 0.1153, 0.238, 0.3028], ["H", "2i", 0.1448, 0.5022, 0.8059], ["H", "2i", 0.1232, 0.7012, 0.0413], ["H", "2i", 0.1547, 0.2191, 0.955], ["H", "2i", 0.2574, 0.9607, 0.6675], ["H", "2i", 0.2687, 0.1972, 0.443], ["H", "2i", 0.2673, 0.1793, 0.839], ["H", "2i", 0.2923, 0.4036, 0.647], ["H", "2i", 0.2808, 0.9131, 0.9058], ["H", "2i", 0.3813, 0.2912, 0.249], ["H", "2i", 0.4043, 0.8616, 0.5124], ["H", "2i", 0.43, 0.6987, 0.9663], ["H", "2i", 0.4051, 0.7296, 0.7278], ["H", "2i", 0.4733, 0.4497, 0.0894], ["O", "2i", 0.1131, 0.4306, 0.1303], ["O", "2i", 0.4319, 0.6447, 0.3137], ["N", "2i", 0.2505, 0.7414, 0.124], ["N", "2i", 0.3573, 0.9251, 0.1982], ["S", "2i", 0.2413, 0.6096, 0.2293]], "relaxed_in": "r²SCAN+rVV10", "before_relaxation": {"source": "a measured one from the Crystallography Open Database", "space_group": "P-1", "cell": {"a": 8.268, "b": 8.483, "c": 10.557, "alpha": 100.77, "beta": 106.77, "gamma": 111.43}, "sites": [["C", "2i", 0.0312, 0.2322, 0.4946], ["C", "2i", 0.0544, 0.3883, 0.7205], ["C", "2i", 0.1271, 0.1887, 0.401], ["C", "2i", 0.1382, 0.3424, 0.6332], ["C", "2i", 0.1414, 0.6776, 0.3325], ["C", "2i", 0.165, 0.8344, 0.555], ["C", "2i", 0.2286, 0.981, 0.9649], ["C", "2i", 0.2522, 0.7903, 0.4696], ["C", "2i", 0.2604, 0.161, 0.9399], ["C", "2i", 0.333, 0.0329, 0.1209], ["C", "2i", 0.4332, 0.2338, 0.1861], ["C", "2i", 0.4433, 0.2985, 0.0614], ["H", "2i", 0.063, 0.054, 0.342], ["H", "2i", 0.099, 0.892, 0.933], ["H", "2i", 0.118, 0.24, 0.325], ["H", "2i", 0.126, 0.475, 0.822], ["H", "2i", 0.139, 0.706, 0.056], ["H", "2i", 0.157, 0.191, 0.947], ["H", "2i", 0.233, 0.905, 0.643], ["H", "2i", 0.256, 0.22, 0.452], ["H", "2i", 0.264, 0.159, 0.852], ["H", "2i", 0.271, 0.39, 0.668], ["H", "2i", 0.286, 0.931, 0.923], ["H", "2i", 0.362, 0.272, 0.224], ["H", "2i", 0.386, 0.845, 0.504], ["H", "2i", 0.453, 0.703, 0.959], ["H", "2i", 0.453, 0.728, 0.741], ["H", "2i", 0.461, 0.417, 0.08], ["O", "2i", 0.1224, 0.4415, 0.1236], ["O", "2i", 0.4375, 0.6649, 0.303], ["N", "2i", 0.2503, 0.7463, 0.1187], ["N", "2i", 0.3483, 0.931, 0.1939], ["S", "2i", 0.2468, 0.6212, 0.2203]]}}, "measured": ["Measured at 173 K: a = 8.268 Å, b = 8.483 Å, c = 10.557 Å, α = 100.77°, β = 106.77° and γ = 111.43° (Acta Crystallographica C, 1998; COD 2006968). The relaxed volume is 5.6% smaller. In the measured cell, the relaxed fractional coordinates put every atom but H within 0.26 Å of its measured place, and every H within 0.44 Å. A measured place of H is often rough, above all where it was found with X-rays, which hardly see H and put it too near the atom that it is bonded to."], "notes_on_the_results": {"notes": ["DFT reaches this structure both by itself and after a learned potential has taken the relaxation's first steps. No distortion of lower symmetry was looked for, except any that an order of spins or orbitals brings, so the crystal may be unstable against one.", "Its volume ends 6% smaller than in the measured structure from which it began. The calculation leaves out thermal and zero-point expansion.", "The strongest bonds, judged by their lengths, form separate C₁₂H₁₆O₂N₂S groups, and the shortest contact between those is H–O at 1.97 Å. Between atoms other than H it is O–N at 2.98 Å.", "No moments survive from a start with parallel spins.", "The band gap is indirect, from the zone-boundary point k = (0, 0.5, −0.5) to the zone-boundary point k = (0, 0, 0.5). The least direct gap lies at the zone-boundary point k = (0, 0, 0.5). Here k is in the reciprocal axes of the conventional cell."]}, "run_times": {"relaxation_and_ground_state": ["The learned potential PET-MAD, first guess at the structure, which DFT may not use (66 atoms): 43 s on 4 vCPUs (AMD EPYC).", "r²SCAN+rVV10 single point, 2 runs (66 atoms, 18 k-points, spin-polarised): 14 to 17 s each on 16 vCPUs.", "r²SCAN+rVV10 relaxation, 3 runs (66 atoms): from 21 s (75 k-points, 2 steps) to 38 s (18 k-points, 14 steps) on 16 vCPUs, summing to 92 s.", "r²SCAN+rVV10 single point with band energies, 3 runs (66 atoms, 18 k-points): from 13 s (bands at 15 k-points) to 29 s (bands at 98 k-points) on 16 vCPUs (AMD EPYC), summing to 62 s.", "Together these used 52 vCPU-minutes."]}}